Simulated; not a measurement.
{"formula": "Na3In3IrO8", "space_group": "R-3m", "property": "Mössbauer parameters", "of": {"nucleus": "193Ir"}, "method": {"name": "r²SCAN", "program": "dft", "known_error": "These runs use the DFT code's usual PAW data, as the ground state did."}, "notes": ["The hyperfine field rests on the calculated magnetic order, leaves out its orbital and dipolar parts, which can be as large, and isn't given as a value. It has hardly been tested at this nucleus, and may be several times off.", "Spin–orbit coupling is left out, which can move the gradients at and beside In and Ir. In our tests it moved some heavy elements' by next to nothing, and Bi's in Bi₂Se₃ by over half.", "The gradients are those of the magnetic state, whose order, uneven filling of the orbitals or slight distortion can give a site a gradient or an asymmetry that the structure's symmetry forbids.", "The gradient at Ir depends on how its open d shell is filled, which spin–orbit coupling, left out here, can change. In our tests on four salts of Fe with nearly degenerate d orbitals, the splittings were mostly 1.6 to 3 times too large.", "The remaining notes are on the crystal's structure and ground state.", "The magnetic orders were compared without spin–orbit coupling, which is strong on Ir, and can change which is lowest.", "r²SCAN can choose the wrong magnetic order, or give one to a crystal that really has none."], "caution": "The crystal's structure or ground state is in some doubt; see the notes after the results.", "structure": {"cell": {"a": 6.441, "c": 16.219}, "sites": [["Na", "9d", 0.5, 0, 0.5], ["In", "9e", 0.5, 0, 0], ["Ir", "3a", 0, 0, 0], ["O", "6c", 0, 0, 0.2622], ["O", "18h", 0.1548, 0.8452, 0.0661]], "relaxed_in": "r²SCAN", "starting_structure": "a calculated one from the Alexandria database"}, "values": {"sites": {"Ir": {"isomer_shift_mm_per_s": -0.85, "quadrupole_splitting_mm_per_s": 6.22, "Vzz_1e21_V_per_m2": 40.3, "asymmetry": 0, "Vzz_axis": "along c", "contact_hyperfine_field_T": null}}}, "ground_state": {"method": "r²SCAN", "program": "dft", "energy_above_hull_meV_per_atom": 36, "magnetic_order": "ferromagnetic", "kind_of_order_is_decided_in_this_method": false}, "notes_on_the_results": {"notes": ["The parameters are for atoms at rest. Velocities are for the γ ray of 73 keV. The splitting has the sign of eQVzz, for the ground level's tabulated quadrupole moment Q of +751 mb (Stone, IAEA, INDC(NDS)-0833, 2021).", "At Ir the calculation gives a contact hyperfine field of −12.0 T, counted as positive along the crystal's net spin moment.", "By Löwdin's projections in the DFT code, Ir's d orbitals hold 7.03 electrons, and dxy + dx²−y² − (dxz + dyz)/2 − dz² is +0.35, with z along the axis of Vzz. These counts move charge from anions to cations, so they compare only between sites with like neighbours, and to about 0.03 electron. A positive imbalance makes Vzz more positive, but uneven p orbitals, which aren't counted, often outweigh it.", "The isomer shift is against Ir metal, from the density at the nucleus by a straight line that is fitted to the measured shifts of 7 sites. So few sites make the known error itself unsure, and five of them are complex ions, which we calculated in salts of our own choice.", "The remaining notes are on the crystal's structure and ground state.", "The magnetic order is undecided, since the lowest states are too close to rank with confidence.", "Without a U, the gap in r²SCAN of a compound with moments on an open d shell can be several times too narrow.", "We don't give the band gap with spin–orbit coupling, which is in doubt."]}, "run_times": {"this_property": ["r²SCAN single point with electric field gradients (15 atoms, 6×6×6 k-mesh, spin-polarised): 2.0 min on 4 vCPUs (Intel Xeon).", "r²SCAN single point (15 atoms, 6×6×6 k-mesh, spin-polarised): 44 s on 4 vCPUs (Intel Xeon).", "Together these used 11 vCPU-minutes."]}}